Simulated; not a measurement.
{"formula": "NiPd2Zn3", "space_group": "P-3m1", "property": "optical response and colour of a metal", "method": {"name": "r²SCAN", "program": "dft", "known_error": "In our tests on 21 metals, its reflectance near 633 nm missed the measured one by 4 percentage points in the median, but by 19 to 28 in copper, TiN and AuAl₂, and in an earlier test by 38 in VN."}, "notes": ["The spectrum is that of independent particles, without local fields or spin–orbit coupling. The free electrons' damping isn't calculated, but taken as 0.1 eV. The transitions between bands are smeared by 0.1 eV, and their lifetimes, which would smooth peaks and dips, are left out.", "A reflectance is a flat surface's at normal incidence, and the colour is that of its mirror reflection in daylight. They and ε are means over polarisations. The film is free-standing and has that mean ε, and the sunlight is AM1.5G. The sphere is far smaller than the wavelength, and a value for a range is a mean over photon energy.", "The lowest plasmon is taken as the first energy at which ε₁ rises through zero with an ε₂ under 2, or under 5 if that zero is sharp. The strongest peak of energy loss can lie far higher. Over 8 eV ε₁ often grazes zero, so the plasmon can be many eV wide, and another zero could have counted. Its energy hasn't been tested against measurement."], "caution": "The crystal's structure or ground state is in some doubt; see the notes after the results.", "values": {"unscreened_plasma_energy_of_free_electrons_eV": 6.37, "polarisation_of_plasmon_and_onset": "none, as they are those of the mean ε", "lowest_plasmon_eV": 13.08, "interband_onset_eV": null, "reflectance_percent": {"450 nm": 53, "550 nm": 57, "633 nm": 56, "650 nm": 56}, "permittivity_at_633_nm": {"ε1": -4.9, "ε2": 14}, "interband_ε2": {"0.5 eV": 41, "0.75 eV": 25, "1 eV": 15, "1.25 eV": 13, "1.5 eV": 13, "2 eV": 13, "3 eV": 8.0, "5 eV": 6.2}, "plasmonic_quality_−ε1/ε2_at_633_nm": 0.35, "colour_CIELAB": {"L*": 80, "a*": -2, "b*": 3, "C*": 4}, "sunlight_absorbed_by_an_opaque_piece_percent": 33, "daylight_through_a_10_nm_film_percent": 31, "width_of_hyperbolic_range_eV": 0.0, "absorption_of_a_small_sphere_in_water_um2_per_um3": {"400 to 700 nm": 24, "700 to 1350 nm": 5.9}, "mean_interband_ε2_from_800_to_2500_nm": 20}, "structure": {"cell": {"a": 4.21, "c": 10.332}, "sites": [["Ni", "2d", "1/3", "2/3", 0.1646], ["Pd", "1a", 0, 0, 0], ["Pd", "1b", 0, 0, 0.5], ["Pd", "2d", "1/3", "2/3", 0.6703], ["Zn", "2c", 0, 0, 0.2442], ["Zn", "2d", "1/3", "2/3", 0.4105], ["Zn", "2d", "1/3", "2/3", 0.918]], "relaxed_in": "r²SCAN", "starting_structure": "a calculated one from the Alexandria database"}, "ground_state": {"method": "r²SCAN", "program": "dft", "energy_above_hull_meV_per_atom": 44, "magnetic_order": "none"}, "notes_on_the_results": {"notes": ["The free electrons' plasma energy is 6.37 eV (6.4 across c and 6.3 along c). The mean ε₁ first rises through zero at 3.93 eV, but with an ε₂ of 5.4 that is too damped to count as a plasmon. The lowest zero that is sharp, or has little loss, is the plasmon at 13.08 eV.", "Up to 8 eV, the mean ε₂ of the transitions between bands has a local peak of 8.1 at 4.7 eV. It is already over 1 at 0.3 eV, the lowest energy that is looked at, so no onset is given. A clear window, in which it stays under 1 just above the plasmon, is looked for only where the plasmon lies under 5 eV.", "Between 0.5 and 5 eV, a small sphere of it in water absorbs with its most prominent peak at 3.77 eV, where its cross-section for each volume is 57 μm² per μm³ and ε is −0.76 + 5.7i. The sphere's plasmon needs ε₁ near −3.5 and a small ε₂.", "From 7.02 eV to 7.16 eV, ε₁ is negative for one polarisation and positive for another, and that is the widest of several such stretches. But to count as hyperbolic it has to be larger in size than ε₂ in both, and no such range is 0.05 eV wide. Within that stretch it comes nearest at 7.08 eV, where ε is 0.10 + 3.8i across c and −0.09 + 3.8i along c.", "The remaining notes are on the crystal's structure and ground state.", "Another structure of this formula, one from Alexandria in space group P4/mmm, lies 28 meV per atom below the crystal."]}, "run_times": {"this_property": ["r²SCAN single point with independent-particle optics (12 atoms, 500 k-points, 172 bands, k·p interpolation between the k-points): 3.3 min on 4 vCPUs (Intel Xeon)."]}}